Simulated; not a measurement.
{"formula": "BaMg(CO3)2", "space_group": "R-3", "property": "point defect", "of": {"defect": "interstitial H"}, "method": {"name": "DD-RSH-CAM supercell at one k-point, with the atoms held where r²SCAN left them after a search in PBEsol, and corrected for its size", "program": "VASP 6.6.1, with our DFT code for the band gap and the permittivities, and pydefect 0.10.1 for the correction", "known_error": "Hydrogen's levels were 0.13 eV from measured ones on average in eight semiconductors, though in wide gaps it came out deep where a shallow state is also seen."}, "notes": ["Charges from +1 to −1 were calculated, in a supercell of 60 atoms whose images lie 9.5 Å apart. There, at one mean-value k-point, away from Γ, VASP relaxed ten defect structures with PBEsol, and then, with r²SCAN, the best at each charge that the defect held. A relaxation stops, often at its first step in the second functional, once it is predicted to gain under 4 meV more in the first or 8 meV in the second, and that gain is counted. One that runs out of steps may have up to 50 meV left. The size correction (after Kumagai and Oba) uses a static permittivity of 9.2 to 12.8 by axis.", "VASP then ran DD-RSH-CAM on four of the defect's structures and on the perfect cell, with the atoms held. Those are the states that were stable in r²SCAN or might become so, and the hybrid hasn't tested any other charge. The valence-band top is the perfect cell's highest level, moved by r²SCAN's step from its k-point to the true top, and the gap of 9.0 eV is DD-RSH-CAM's by our DFT code. DD-RSH-CAM's share of exact exchange falls from 100% at short range to 37% at long range, which is the inverse of the crystal's electronic permittivity, and is half way between at 0.3 Å.", "Only its likeliest places were calculated, so a lower one may have been missed. Only the nearest neighbours are listed, so longer bonds may be left out.", "In our tests on nine oxides of Zn, Cd or main-group metals, DD-RSH-CAM's gap was always wider than the measured one, by 0.7 eV on average. So this gap may be too wide, and levels may lie nearer one edge or both than is given.", "The remaining notes are on the crystal's structure and ground state.", "The gap in r²SCAN is typically 20 to 30% too narrow, by our tests."], "caution": "Some of these results are doubtful; see the notes after them.", "values": {"host_band_gap_eV": 9.03, "stable_charges": [1, -1], "transition_levels": [{"charges": "+1/-1", "above_valence_band_eV": 5.09, "below_conduction_band_eV": 3.94}]}, "structure": {"cell": {"a": 5.031, "c": 16.669}, "sites": [["Ba", "3a", 0, 0, 0], ["Mg", "3b", 0, 0, 0.5], ["C", "6c", 0, 0, 0.2395], ["O", "18f", 0.0408, 0.4908, 0.9083]], "relaxed_in": "r²SCAN", "starting_structure": "a calculated one from the Alexandria database"}, "ground_state": {"method": "r²SCAN", "program": "our DFT code", "energy_above_hull_meV_per_atom": 2, "magnetic_order": "none"}, "notes_on_the_results": {"notes": ["As the Fermi level rises through the gap, the defect's charge goes from +1 to −1. (+1/−1) lies 5.09 eV above the valence-band top and 3.94 eV below the conduction-band bottom. It takes more than one electron at once (negative U), and there the charge 0 lies 1.59 eV higher.", "Counting from the valence-band top, the study from r²SCAN's energies, in HSE06's gap of 6.3 eV, has (+1/−1) at 3.08 eV. That puts (+1/−1) 3.17 eV below HSE06's conduction-band bottom.", "At a charge of +1, it has 2 O at 1.11 to 1.32 Å. At a charge of −1, it has 1 C at 1.11 Å.", "At a charge of −1, DD-RSH-CAM leaves a force of 0.8 eV/Å, net of any in the perfect cell, on an atom, so that state might gain up to some tenths of an eV by relaxing.", "Another form of this crystal is 1 meV per atom lower, so this one may be unstable to a distortion that this supercell can't hold."]}, "run_times": {"this_property": ["Our DFT code, r²SCAN DFPT permittivity and Born charges with their ground state (10 atoms, 81 k-points, further k-points of its own for the field's response): 7 s on 16 vCPUs (Intel Xeon).", "Our DFT code, RPA@r²SCAN dielectric matrix at one q-point with its ground state (10 atoms, 4 k-points, 1,093 empty bands, 150 eV screening cutoff): 5 s on 16 vCPUs (AMD EPYC).", "Our DFT code, DD-RSH-CAM single point (10 atoms, 50 k-points): 9 s on 16 vCPUs (AMD EPYC).", "Our DFT code, r²SCAN single point, 2 runs (10 atoms): 4 s (81 k-points) and 7 s (320 k-points) on 4 vCPUs (Intel Xeon).", "Our DFT code, HSE06 single point (10 atoms, 50 k-points): 8 s on 16 vCPUs (AMD EPYC).", "Our DFT code, r²SCAN single point with band energies (10 atoms, 196 k-points, bands at 4 k-points): 7 s on 4 vCPUs (Intel Xeon).", "Our DFT code, r²SCAN DFPT Γ-point phonons, permittivity and Born charges with their ground state (10 atoms, 81 k-points, further k-points of its own for the field's response): 10 s on 16 vCPUs (AMD EPYC).", "pydefect, finite-size charge corrections, 20 runs: 2 to 3 s each on 4 vCPUs, summing to 49 s.", "Its runs, timed or not, include those on the perfect crystal, and the semilocal search for the defect's structures."]}}